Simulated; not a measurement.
{"formula": "HfPt7", "space_group": "I4/mmm", "property": "orbital make-up of the electronic states", "method": {"name": "r²SCAN, with Löwdin's projections of the states", "program": "our DFT code", "known_error": "In our tests on 61 crystals, our DFT code and VASP agreed within 0.05 eV on a centre and 1 point on a share nine times in ten, but another choice of orbitals often changes a share by 10 to 60% of itself, and typically moves a centre by 0.1 eV, or by 0.3 for an early metal's d and 0.7 for a metal's p."}, "notes": ["Our DFT code projects the states on free atoms' orbitals, made orthogonal by Löwdin's method, and our own script averages over energy, so counts and shares are approximate.", "A shell's centre is the mean energy of the middle 80% of its filled states, over all its element's atoms, and its marks are the means around their 10% and 90% points. Its count includes its share of the bonds, so a formally empty shell has one too.", "Energies are from the Fermi level, and states are counted down to −12 eV, or −17 for Hf 5d. A shell may have gaps between its marks, so its centre is a mean and needn't be a level. Weight in a distant band can pull a mark far out, and the centre too.", "Densities of states are of both spins, and are converged to about 5%, except beside narrow peaks and in dips. Those at the Fermi level are averaged over about 0.1 eV, so beside a steep edge they take in its tail.", "The rest of the states lies in shells that aren't named, such as most elements' outer s, or in no orbital, as between the atoms. Most metals' empty p shells aren't projected on, so their neighbours' counts and shares take in part of that weight.", "These states are calculated without spin–orbit coupling, which would split Hf 5d and Pt 5d."], "values": {"filled_shells": {"Hf 5d": {"electrons_per_atom": 2.9, "centre_eV": -4.02, "lower_mark_eV": -6.6, "upper_mark_eV": -1.4}, "Pt 5d": {"electrons_per_atom": 8.9, "centre_eV": -3.49, "lower_mark_eV": -6.0, "upper_mark_eV": -0.9}}, "states_at_the_fermi_level_per_eV_per_atom": 0.91, "mean_states_per_eV_per_atom_in_ranges_from_the_fermi_level": {"−1.5 to 0 eV": 0.98, "−0.3 to 0 eV": 0.91, "0 to 0.3 eV": 0.64, "0 to 1.5 eV": 0.45}, "shares_at_the_fermi_level_percent": {"Pt 5d": 93, "Hf 5d": 2, "the rest": 6}, "states_at_the_fermi_level_per_eV_per_atom_of_its_element": {"Hf 5d": 0.12, "Pt 5d": 0.96}}, "structure": {"cell": {"a": 3.97, "c": 15.968}, "sites": [["Hf", "2a", 0, 0, 0], ["Pt", "2b", 0, 0, 0.5], ["Pt", "4e", 0, 0, 0.2547], ["Pt", "8g", 0, 0.5, 0.1232]], "relaxed_in": "r²SCAN", "starting_structure": "a calculated one from the Alexandria database"}, "ground_state": {"method": "r²SCAN", "program": "our DFT code", "energy_above_hull_meV_per_atom": 27, "magnetic_order": "none"}, "notes_on_the_results": {"notes": ["Within 1.5 eV of the Fermi level the density of states, per eV and atom and averaged over about 0.1 eV, is highest (1.32) at −1.45 eV. Within 1.5 eV of the Fermi level it is lowest (0.22) at the upper end of that range."]}, "run_times": {"this_property": ["Our DFT code, r²SCAN single point with density of states (8 atoms, 9×9×9 k-mesh, 17×17×17 k-mesh for the density of states): 26 s on 16 vCPUs (AMD EPYC)."]}}